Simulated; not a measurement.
{"formula": "LiCaGe", "space_group": "Pnma", "property": "plasma frequency and Fermi velocity", "method": {"name": "r²SCAN", "program": "The DFT code and BoltzTraP2 26.3.1", "known_error": "In our tests on 28 metals, its plasma frequencies missed the measured ones by 13% in the median and were mostly too high, most of all in the magnets Fe and FeSn, at 1.7 and 2.6 times the measured."}, "notes": ["BoltzTraP2 interpolated the bands from 360 irreducible k-points. The sums over the Fermi surface are at 300 K, without spin–orbit coupling. The plasma frequency is Drude's, unscreened. All electrons are taken to have one mean free path λ, which isn't calculated. Correlations that make electrons heavier are left out."], "caution": "The crystal's structure or ground state is in some doubt; see the notes after the results.", "values": {"plasma_frequency_eV": 2.87, "rms_fermi_velocity_1e5_m_per_s": 3.44, "resistivity_times_mean_free_path_1e-16_ohm_m2": 21.9, "lowest_plasma_frequency_eV": 2.15, "highest_plasma_frequency_eV": 3.89, "resistivity_times_mean_free_path_along_best_axis_1e-16_ohm_m2": 12.4, "resistivity_times_mean_free_path_along_worst_axis_1e-16_ohm_m2": 37.1}, "structure": {"cell": {"a": 7.227, "b": 4.497, "c": 7.936}, "sites": [["Li", "4c", 0.1722, 0.25, 0.0775], ["Ca", "4c", 0.0041, 0.25, 0.7056], ["Ge", "4c", 0.2914, 0.25, 0.4081]], "relaxed_in": "r²SCAN", "starting_structure": "a calculated one from the Materials Cloud three-dimensional crystals database, as copied in the data set Massive Atomic Diversity"}, "ground_state": {"method": "r²SCAN", "program": "dft", "energy_above_hull_meV_per_atom": 70, "magnetic_order": "none"}, "notes_on_the_results": {"notes": ["The plasma frequency is 3.89 eV along b, 2.22 along c and 2.15 along a, with a root mean square of 2.87. On their own k-mesh, these sums have 0.57 states per eV and atom at the Fermi level.", "The resistivity times λ is 12.4 × 10⁻¹⁶ Ω m² along b, 34.5 along a and 37.1 along c, with a harmonic mean of 21.9.", "The remaining notes are on the crystal's structure and ground state.", "Another structure of this formula, one built by analogy with a form of LiCaSn, in space group P-6m2, lies 41 meV per atom below the crystal."]}, "run_times": {"this_property": ["r²SCAN single point with band energies, 5 runs (12 atoms, 168 k-points): from 7 s (bands at 63 k-points) to 24 s (bands at 360 k-points) on 16 vCPUs (AMD EPYC), summing to 82 s.", "BoltzTraP2, band interpolation and Boltzmann transport, 3 runs (12 atoms, 6 bands): from 3 s (63 irreducible k-points) to 4 s (360 irreducible k-points) on 4 vCPUs (AMD EPYC), summing to 10 s.", "Together these used 23 vCPU-minutes."]}}